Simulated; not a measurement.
{"material": "amorphous SiO₂/largely crystalline HfO₂ with an oxide layer of 75% Ba and 25% Y", "family": "dipole layers between amorphous silica and largely crystalline hafnia", "design": {"dopant": "Ba", "codopant": "Y", "share": 25}, "added_cations_1e14_per_cm2": {"Ba": 5.44, "Y": 1.81}, "method": "Learned potentials made this structure. NEP89 quenched the two films, and PET-MAD relaxed them, and then, with every mass set to 25 u, melted the middle of the stack at 5000 K, held it at 3200 K for 4.5 ps, cooled it to 1400 K in 9 ps and then to 100 K, and relaxed it. r²SCAN at 500 eV (PAW, Γ point, dipole correction) then relaxed it for up to 12 steps, towards 0.12 eV/Å. Atoms tagged 0 stayed where the potentials put them, and those tagged 2 moved as one body. The undoped stacks' and crystalline oxides' values were calculated beforehand in the DFT code, with the same PAW files. A threshold shift is the vacuum step of a blank, which is the same stack with a layer of HfO₂, less this stack's.", "check_against_measurements": "This method missed its check: for six elements, differences between mean shifts were 0.32 V off, where 0.25 was allowed and predicting no change gives 0.44. That supports a large change's direction, and not its size. The other quantities are unchecked. No measured shift was compared for Ba. Measured with Y alone, in other stacks: −0.14 V for 0.1 nm of its oxide, and −0.22 V for 0.7 nm (Zheng et al., IEEE Transactions on Electron Devices, 2022).", "limits": "There is no silicon channel, gate metal or fixed charge, and the layer was put at the interface by hand. The potentials have no explicit long-range electrostatics. PET-MAD's energies favour large dipoles more than r²SCAN's do, so it probably exaggerates differences between layers. The slab's free faces can set its gap. The melt's height is fixed by an assumed volume for each oxide, which the added thickness mostly repeats.", "note": "This is one small glass. Its step scatters from glass to glass by 0.6 to 1.2 V, depending on the layer, so only the mean of many is a prediction. A state's shares are as the DFT code divides it among the atoms, and another division would give other shares.", "zero_of_the_shifts": "The blank only adds HfO₂ to HfO₂, which should shift nothing, yet its vacuum step lies 0.26 ± 0.05 V from that of the stack with no layer, for an unknown cause. So the zero of these shifts is unsure by about that much, and those from the blank were mostly more negative than the measured ones.", "threshold_shift_of_all_cells_V": {"mean": -1.22, "standard_error": 0.086, "cells": 128, "mean_from_the_stack_with_no_layer": -0.955}, "r2SCAN": {"vacuum_step_hafnia_less_silica_eV": 0.894, "slab_gap_eV": 3.251, "highest_filled_state_shares": {"O": 0.95, "Si": 0.0, "Hf": 0.03, "Ba": 0.01, "Y": 0.0}, "lowest_empty_state_shares": {"O": 0.71, "Si": 0.25, "Hf": 0.0, "Ba": 0.04, "Y": 0.0}, "threshold_shift_V": -2.356, "largest_force_left_eV_per_angstrom": 0.107, "dopants": {"Ba": {"effective_coordination_number": 4.63, "oxygen_bond_angstrom": 2.653, "share_of_its_oxygens_on_Si": 0.58, "share_of_its_oxygens_on_Hf": 0.42}, "Y": {"effective_coordination_number": 5.57, "oxygen_bond_angstrom": 2.252, "share_of_its_oxygens_on_Si": 0.25, "share_of_its_oxygens_on_Hf": 0.75}}, "Si_O_Si_bridges": 44, "oxygens_on_one_Si": 8, "O_O_bonds": 0}, "structure_from_the_learned_potentials": {"cell_angstrom": [10.5, 10.5, 30.0], "elements": "O Si O O O O O O O O O O O Si Si Si O O Si Si O O O O Si Si O Si Si O Si O Si O O O O Si O Si Si O O O Si O O O O O Si O O O O O O O Si O Si O Si O O Si Si Si Si O O O Hf O O Hf Hf O O O O O O O O O O O O Hf O O O Hf O Hf O O O O O O Hf O Hf O O Hf Hf Hf O O Hf O O O Hf Hf O O O O Hf O Hf Hf O Hf O Hf O Hf O O Hf Hf O O O Hf O O O Hf O O Ba Ba O O O O Ba Ba Y O O O Ba Y Ba", "tags": "01100111000100001100110111110001100100111000001010010110000111100011001111121122222111212221111211212221112211212222112211212122112221122211121211111111111111111", "positions_angstrom": [[9.02, 7.674, 6.285], [0.185, 8.84, 11.062], [3.246, 7.182, 11.059], [6.569, 7.898, 8.894], [5.704, 0.952, 7.936], [4.085, 8.477, 13.217], [7.264, 6.188, 12.969], [4.983, 0.042, 14.649], [7.184, 9.766, 6.347], [5.627, 4.313, 5.718], [6.888, 3.154, 7.603], [2.867, 1.334, 10.218], [9.786, 10.264, 6.244], [10.114, 6.482, 6.623], [3.222, 9.884, 6.565], [6.782, 3.162, 5.975], [10.3, 6.219, 14.722], [2.138, 6.739, 13.442], [4.653, 4.762, 6.984], [9.652, 3.538, 6.259], [5.783, 6.017, 10.64], [0.663, 7.335, 10.677], [3.261, 10.345, 8.117], [5.888, 2.758, 9.95], [6.049, 5.57, 12.21], [2.025, 6.688, 10.127], [1.212, 9.838, 10.165], [1.066, 5.605, 13.986], [9.175, 4.836, 8.881], [6.327, 1.685, 5.484], [5.993, 0.391, 6.412], [6.964, 10.166, 10.264], [5.378, 9.176, 13.922], [0.166, 2.249, 6.118], [3.303, 5.57, 6.56], [1.079, 2.764, 11.239], [5.41, 5.811, 7.95], [2.508, 6.942, 6.977], [6.493, 9.415, 12.729], [5.318, 2.779, 11.466], [7.755, 8.88, 9.632], [2.224, 7.022, 8.569], [3.272, 8.268, 6.484], [9.987, 6.098, 8.215], [8.67, 9.215, 6.775], [1.891, 0.118, 5.943], [8.974, 8.602, 10.701], [4.352, 3.371, 7.821], [5.555, 1.269, 12.004], [10.084, 5.055, 5.812], [0.534, 0.724, 6.647], [9.772, 4.283, 10.284], [1.067, 7.062, 6.265], [2.423, 1.391, 13.092], [6.135, 3.901, 12.286], [8.748, 9.251, 8.397], [8.274, 3.358, 5.403], [9.363, 3.619, 7.842], [5.638, 2.512, 8.409], [3.76, 3.157, 11.646], [6.832, 0.234, 11.844], [4.615, 5.916, 12.976], [0.685, 4.34, 11.145], [4.597, 10.316, 5.844], [0.81, 0.624, 8.276], [6.348, 6.304, 9.15], [2.527, 2.065, 11.692], [3.499, 7.082, 12.673], [2.168, 0.381, 9.166], [7.698, 5.417, 9.145], [6.036, 8.315, 15.117], [1.81, 5.08, 10.257], [0.329, 7.397, 19.185], [9.008, 8.405, 19.007], [5.588, 0.786, 18.373], [1.999, 0.728, 24.164], [1.94, 10.224, 20.352], [7.499, 5.922, 20.288], [3.748, 7.127, 24.596], [3.748, 9.934, 24.536], [7.247, 9.936, 24.544], [7.25, 1.877, 24.595], [3.748, 4.685, 24.542], [7.078, 2.635, 16.673], [7.286, 3.514, 21.024], [0.222, 3.411, 20.889], [8.988, 4.731, 22.588], [1.866, 8.741, 18.92], [8.997, 7.452, 22.78], [8.997, 0.73, 24.167], [5.497, 9.979, 22.583], [1.811, 0.925, 18.636], [5.574, 8.833, 18.868], [5.535, 10.263, 20.384], [3.74, 3.627, 17.017], [1.998, 5.979, 24.169], [0.129, 9.303, 12.552], [7.271, 6.639, 17.346], [8.987, 9.98, 22.582], [7.21, 8.788, 20.916], [7.246, 4.687, 24.55], [5.497, 4.731, 22.587], [5.499, 0.73, 24.168], [7.248, 0.792, 20.409], [5.628, 4.625, 20.44], [3.744, 8.781, 20.856], [3.748, 1.875, 24.594], [0.249, 3.316, 23.068], [0.165, 2.118, 18.933], [1.879, 4.689, 20.514], [1.996, 4.727, 22.586], [0.175, 0.756, 20.576], [3.75, 8.565, 23.065], [1.999, 2.2, 22.777], [5.498, 7.452, 22.783], [1.996, 9.976, 22.581], [3.7, 7.677, 19.08], [8.99, 4.615, 20.52], [0.246, 9.934, 24.534], [0.249, 7.127, 24.594], [3.771, 0.841, 20.286], [0.25, 8.768, 20.939], [0.249, 8.564, 23.064], [1.987, 3.396, 19.018], [7.248, 3.32, 23.071], [8.968, 10.078, 20.356], [7.25, 7.128, 24.597], [3.749, 3.316, 23.068], [5.54, 3.228, 19.061], [7.242, 2.085, 18.529], [0.25, 1.876, 24.593], [8.997, 5.981, 24.172], [5.501, 2.202, 22.782], [0.088, 5.948, 20.558], [7.124, 7.457, 19.099], [5.499, 5.98, 24.172], [8.998, 2.204, 22.78], [0.247, 4.685, 24.539], [8.893, 3.493, 18.858], [3.718, 2.06, 18.388], [3.752, 3.976, 20.98], [1.998, 7.45, 22.779], [3.6, 0.947, 16.708], [7.248, 8.569, 23.068], [0.15, 6.055, 17.747], [8.159, 0.99, 12.212], [5.191, 6.056, 16.095], [8.741, 8.019, 13.803], [3.838, 7.926, 17.111], [0.393, 2.802, 16.968], [9.036, 0.848, 18.595], [2.374, 6.162, 19.259], [9.411, 1.444, 10.259], [4.967, 2.492, 14.968], [5.008, 9.759, 16.783], [0.469, 4.912, 12.595], [1.899, 4.561, 14.883], [5.163, 6.275, 19.354], [1.437, 0.923, 15.399], [1.741, 4.559, 17.074], [8.832, 4.72, 16.416]]}, "structure_after_r2SCAN": {"cell_angstrom": [10.5, 10.5, 30.0], "elements": "O Si O O O O O O O O O O O Si Si Si O O Si Si O O O O Si Si O Si Si O Si O Si O O O O Si O Si Si O O O Si O O O O O Si O O O O O O O Si O Si O Si O O Si Si Si Si O O O Hf O O Hf Hf O O O O O O O O O O O O Hf O O O Hf O Hf O O O O O O Hf O Hf O O Hf Hf Hf O O Hf O O O Hf Hf O O O O Hf O Hf Hf O Hf O Hf O Hf O O Hf Hf O O O Hf O O O Hf O O Ba Ba O O O O Ba Ba Y O O O Ba Y Ba", "tags": "01100111000100001100110111110001100100111000001010010110000111100011001111121122222111212221111211212221112211212222112211212122112221122211121211111111111111111", "positions_angstrom": [[9.02, 7.674, 6.285], [0.157, 8.839, 11.062], [3.293, 7.218, 10.952], [6.569, 7.898, 8.894], [5.704, 0.952, 7.936], [4.051, 8.56, 13.072], [7.255, 6.153, 12.97], [5.08, 0.063, 14.483], [7.184, 9.766, 6.347], [5.627, 4.313, 5.718], [6.888, 3.154, 7.603], [2.863, 1.339, 10.21], [9.786, 10.264, 6.244], [10.114, 6.482, 6.623], [3.222, 9.884, 6.565], [6.782, 3.162, 5.975], [10.299, 6.332, 14.615], [2.075, 6.874, 13.249], [4.653, 4.762, 6.984], [9.652, 3.538, 6.259], [5.78, 6.008, 10.628], [0.667, 7.345, 10.697], [3.261, 10.345, 8.117], [5.863, 2.82, 9.937], [6.026, 5.574, 12.203], [2.022, 6.701, 10.122], [1.219, 9.824, 10.157], [1.077, 5.734, 13.899], [9.175, 4.836, 8.881], [6.327, 1.685, 5.484], [5.993, 0.391, 6.412], [7.015, 10.224, 10.203], [5.38, 9.174, 13.78], [0.166, 2.249, 6.118], [3.303, 5.57, 6.56], [1.099, 2.784, 11.235], [5.41, 5.811, 7.95], [2.508, 6.942, 6.977], [6.478, 9.362, 12.564], [5.292, 2.791, 11.45], [7.751, 8.888, 9.622], [2.224, 7.022, 8.569], [3.272, 8.268, 6.484], [9.987, 6.098, 8.215], [8.67, 9.215, 6.775], [1.891, 0.118, 5.943], [8.959, 8.566, 10.679], [4.352, 3.371, 7.821], [5.497, 1.251, 11.894], [10.084, 5.055, 5.812], [0.534, 0.724, 6.647], [9.784, 4.284, 10.274], [1.067, 7.062, 6.265], [2.398, 1.364, 13.08], [6.092, 3.907, 12.287], [8.748, 9.251, 8.397], [8.274, 3.358, 5.403], [9.363, 3.619, 7.842], [5.638, 2.512, 8.409], [3.738, 3.166, 11.653], [6.794, 0.245, 11.788], [4.583, 5.973, 12.924], [0.689, 4.354, 11.138], [4.597, 10.316, 5.844], [0.81, 0.624, 8.276], [6.348, 6.304, 9.15], [2.524, 2.06, 11.695], [3.492, 7.146, 12.572], [2.168, 0.381, 9.166], [7.698, 5.417, 9.145], [5.988, 8.261, 14.949], [1.812, 5.095, 10.252], [0.15, 7.3, 18.921], [8.84, 8.318, 18.716], [5.443, 0.7, 18.162], [1.826, 0.63, 23.88], [1.752, 10.115, 20.078], [7.32, 5.835, 20.006], [3.575, 7.029, 24.312], [3.575, 9.836, 24.252], [7.074, 9.838, 24.26], [7.077, 1.779, 24.31], [3.575, 4.586, 24.257], [6.903, 2.574, 16.473], [7.123, 3.418, 20.712], [0.042, 3.327, 20.603], [8.815, 4.633, 22.304], [1.691, 8.632, 18.64], [8.824, 7.354, 22.496], [8.824, 0.632, 23.882], [5.324, 9.881, 22.298], [1.601, 0.812, 18.334], [5.409, 8.733, 18.602], [5.379, 10.158, 20.132], [3.582, 3.544, 16.838], [1.826, 5.881, 23.884], [0.02, 9.425, 12.505], [7.141, 6.544, 17.066], [8.814, 9.882, 22.298], [7.044, 8.688, 20.625], [7.073, 4.589, 24.266], [5.324, 4.633, 22.303], [5.326, 0.631, 23.884], [7.088, 0.698, 20.172], [5.456, 4.548, 20.169], [3.572, 8.671, 20.572], [3.575, 1.777, 24.31], [0.076, 3.217, 22.784], [-0.012, 2.042, 18.703], [1.707, 4.601, 20.252], [1.823, 4.628, 22.302], [0.001, 0.677, 20.309], [3.577, 8.467, 22.781], [1.826, 2.102, 22.492], [5.325, 7.354, 22.499], [1.823, 9.877, 22.297], [3.528, 7.589, 18.801], [8.821, 4.546, 20.252], [0.073, 9.836, 24.25], [0.076, 7.029, 24.31], [3.579, 0.731, 20.014], [0.078, 8.682, 20.648], [0.076, 8.466, 22.78], [1.811, 3.271, 18.788], [7.075, 3.222, 22.787], [8.796, 9.98, 20.087], [7.077, 7.03, 24.312], [3.576, 3.218, 22.784], [5.348, 3.135, 18.824], [7.078, 2.033, 18.337], [0.077, 1.778, 24.309], [8.824, 5.883, 23.887], [5.328, 2.104, 22.498], [-0.072, 5.869, 20.306], [6.961, 7.363, 18.818], [5.326, 5.882, 23.888], [8.825, 2.106, 22.496], [0.074, 4.587, 24.255], [8.747, 3.417, 18.581], [3.549, 1.971, 18.175], [3.579, 3.897, 20.691], [1.825, 7.351, 22.494], [3.464, 0.861, 16.485], [7.075, 8.471, 22.784], [-0.081, 5.936, 17.519], [8.071, 1.03, 12.259], [4.998, 5.957, 15.937], [8.622, 8.029, 13.91], [3.683, 7.885, 16.84], [0.253, 2.753, 16.699], [8.858, 0.761, 18.331], [2.208, 6.044, 18.94], [9.524, 1.347, 10.449], [4.738, 2.484, 14.82], [4.893, 9.712, 16.585], [0.46, 4.915, 12.584], [2.01, 4.772, 14.771], [4.991, 6.173, 19.026], [1.214, 0.72, 15.389], [1.593, 4.518, 16.906], [8.683, 4.574, 16.121]]}, "run_times": ["melt and quench of 2 cells with the learned potential PET-MAD, 64 runs (161 atoms): 1,936 to 6,638 s each on 4 vCPUs (AMD EPYC, Intel Xeon).", "r²SCAN relaxation, 128 runs (161 atoms): 107 to 960 s each on 16 vCPUs (AMD EPYC, Intel Xeon).", "HSE06 single point, 4 runs (161 atoms): 423 to 945 s each on 16 vCPUs (AMD EPYC, Intel Xeon)."]}